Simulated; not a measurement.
{"formula": "C16H20MnN2O18", "space_group": "P-1", "property": "magnetic ground state among collinear orders", "method": {"name": "r²SCAN+U+rVV10 (U = 1.7 eV on Mn)", "program": "dft", "known_error": "On oxides and halides with a U in our tests, it told rightly whether a magnet has a net moment or is an antiferromagnet in 158 of 184, missed measured ordered moments by 0.3 μB on average, and gave an order to 10 of 11 that really have none. Its competing phases and elements may have used any of our builds. Put on one zero, their energies agreed within 0.13 meV per atom in nine of ten, but about one magnetic run in fifty ended in another state."}, "notes": ["The moments are spins alone, and a site's is that within a sphere whose radius is about 0.4 of its atom's shortest bond.", "In our tests on oxides of divalent Mn or Ni, the gap in r²SCAN with a U was mostly too narrow, by up to 1.8 eV."], "caution": "Some of these results are doubtful; see the notes after them.", "values": {"magnetic_order": "ferromagnetic", "kind_of_order_is_decided_in_this_method": false, "net_moment_μB_per_formula_unit": 5.0, "magnetisation_T": 0.11, "site_moments_μB": {"Mn": 4.26}}, "structure": {"cell": {"a": 7.39, "b": 7.689, "c": 10.841, "alpha": 70.93, "beta": 82.58, "gamma": 63.71}, "sites": [["N", "2i", 0.3299, 0.199, 0.2581], ["H", "2i", 0.105, 0.6192, 0.0456], ["H", "2i", 0.0865, 0.263, 0.6584], ["H", "2i", 0.1337, 0.6379, 0.181], ["H", "2i", 0.3123, 0.7147, 0.608], ["H", "2i", 0.3192, 0.1719, 0.8786], ["H", "2i", 0.299, 0.3955, 0.8533], ["H", "2i", 0.3605, 0.2029, 0.4959], ["H", "2i", 0.3855, 0.84, 0.905], ["H", "2i", 0.4242, 0.8426, 0.0427], ["H", "2i", 0.5174, 0.7309, 0.2938], ["Mn", "1a", 0, 0, 0], ["C", "2i", 0.015, 0.7603, 0.678], ["C", "2i", 0.0599, 0.2549, 0.5649], ["C", "2i", 0.0608, 0.7734, 0.8051], ["C", "2i", 0.1295, 0.7211, 0.4654], ["C", "2i", 0.1657, 0.7313, 0.5853], ["C", "2i", 0.1725, 0.2165, 0.3551], ["C", "2i", 0.213, 0.2205, 0.4755], ["C", "2i", 0.2937, 0.6782, 0.3694], ["O", "2i", 0.0228, 0.0533, 0.1786], ["O", "2i", 0.0361, 0.6915, 0.1098], ["O", "2i", 0.1853, 0.6142, 0.882], ["O", "2i", 0.2798, 0.2531, 0.1431], ["O", "2i", 0.3041, 0.5861, 0.2935], ["O", "2i", 0.3232, 0.9085, 0.9705], ["O", "2i", 0.389, 0.259, 0.8424], ["O", "2i", 0.4297, 0.7426, 0.3747], ["O", "2i", 0.4947, 0.8651, 0.706]], "relaxed_in": "r²SCAN+U+rVV10 (U = 1.7 eV on Mn)", "starting_structure": "a measured one from the Crystallography Open Database"}, "ground_state": {"method": "r²SCAN+U+rVV10", "program": "dft", "energy_above_hull_meV_per_atom": 239}, "notes_on_the_results": {"notes": ["Its volume ends 6% smaller than in the measured structure from which it began. The calculation leaves out thermal and zero-point expansion.", "The magnetic order is undecided, since the lowest states are too close to rank with confidence. One of them has opposed spins and no net moment, and the values are for another. The spins lie 7.4 Å or more apart and hardly couple, so they would be paramagnetic at all but the lowest temperatures.", "This is the lowest state found from eight collinear starts. With the full k-points, and relaxed only where that promised a gain, the best other state, in which the share of Mn–Mn pairs that are opposed is all at 7.39 Å, none at 7.69 Å and none at 10.84 Å, lies within 0.1 meV per Mn of it."]}}